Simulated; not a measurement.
{"formula": "Y4Te3Se", "space_group": "Cmmm", "property": "plasma frequency and Fermi velocity", "method": {"name": "r²SCAN+rVV10", "program": "The DFT code and BoltzTraP2 26.3.1", "known_error": "In our tests on 28 metals, its plasma frequencies missed the measured ones by 13% in the median and were mostly too high, most of all in the magnets Fe and FeSn, at 1.7 and 2.6 times the measured."}, "notes": ["BoltzTraP2 interpolated the bands from 1088 irreducible k-points. The sums over the Fermi surface are at 300 K, without spin–orbit coupling. The plasma frequency is Drude's, unscreened. All electrons are taken to have one mean free path λ, which isn't calculated. Correlations that make electrons heavier are left out."], "values": {"plasma_frequency_eV": 3.18, "rms_fermi_velocity_1e5_m_per_s": 5.01, "resistivity_times_mean_free_path_1e-16_ohm_m2": 26.3, "lowest_plasma_frequency_eV": 2.51, "highest_plasma_frequency_eV": 3.91, "resistivity_times_mean_free_path_along_best_axis_1e-16_ohm_m2": 18.7, "resistivity_times_mean_free_path_along_worst_axis_1e-16_ohm_m2": 40.4}, "structure": {"cell": {"a": 8.592, "b": 12.114, "c": 4.261}, "sites": [["Y", "4g", 0.2212, 0, 0], ["Y", "4j", 0, 0.2325, 0.5], ["Te", "2c", 0.5, 0, 0.5], ["Te", "4e", 0.25, 0.25, 0], ["Se", "2d", 0, 0, 0.5]], "relaxed_in": "r²SCAN+rVV10", "starting_structure": "a calculated one from the Alexandria database"}, "ground_state": {"method": "r²SCAN+rVV10", "program": "dft", "energy_above_hull_meV_per_atom": 45, "magnetic_order": "none"}, "notes_on_the_results": {"notes": ["The plasma frequency is 3.91 eV along c, 2.94 along b and 2.51 along a, with a root mean square of 3.18. On their own k-mesh, these sums have 0.43 states per eV and atom at the Fermi level.", "The resistivity times λ is 18.7 × 10⁻¹⁶ Ω m² along c, 27.9 along b and 40.4 along a, with a harmonic mean of 26.3."]}, "run_times": {"this_property": ["r²SCAN+rVV10 single point with band energies, 7 runs (8 atoms, 224 k-points): from 8 s (bands at 64 k-points) to 26 s (bands at 1,088 k-points) on 16 vCPUs (AMD EPYC), summing to 1.9 min.", "BoltzTraP2, band interpolation and Boltzmann transport, 4 runs (8 atoms, 5 bands): from 3 s (64 irreducible k-points) to 6 s (1,088 irreducible k-points) on 4 vCPUs (Intel Xeon), summing to 16 s.", "Together these used 31 vCPU-minutes."]}}